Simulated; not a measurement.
{"series": "SiHCl3* → SiCl3* + H* on NiSi₂(111)", "what_changes": "the layer that covers the face", "about": "These values are gathered from the members' own records, and the series may have further members that aren't given here. A pair of members is compared in the methods that have both. The methods disagree on it if two put it in opposite orders, each by more than any stated margin, and it's otherwise too close to tell if one is within that margin. Signs are counted likewise. A percentage is null where the mean size is within the margin. Agreement between methods doesn't show that they're right.", "quantities": [{"quantity": "the top above the free molecule, in eV", "methods_and_checks": ["Plane-wave PAW DFT. rev-vdW-DF2 made the structures and vibrations, from starts that learned potentials proposed, and r²SCAN+rVV10, optB88-vdW and RPBE are single points on those structures. optB88-vdW is close kin to rev-vdW-DF2, so their agreement shows little. RPBE has no dispersion, so it binds large fragments too weakly, to the slab and to each other. A star marks what is adsorbed. Energies are electronic, with no zero-point energy unless they say so. PET-MAD ran with D3 dispersion. A covered cell keeps its whole layer, and no barrier to getting through that is counted. Against 15 barriers of small molecules on Ru, Rh, Ir and NiAl, derived from measurements (three are those of functionals that match molecular beams, one of them RPBE), the mean absolute error was 0.41 eV (46% of the mean size) in rev-vdW-DF2, 0.50 (55%) in r²SCAN+rVV10, 0.35 (39%) in optB88-vdW and 0.16 (18%) in RPBE. On average rev-vdW-DF2 put the 7 from the gas 0.56 eV (77%) too low, the 5 splittings on the surface 0.29 eV (31%) too low and the 3 recombinations 0.28 eV (22%) too high. In rev-vdW-DF2, 29 differences between them of over 0.2 eV (0.87 on average) were 58% off, and 86% had the right sign. So rev-vdW-DF2 missed our pass mark (0.2 eV and 25%, with differences under 50% off and 85% right in sign). RPBE met it. Trends between faces are barely tested. No measured case had a halogen, a precursor or a large ligand, or was on Mo or a silicide. That check is of clean faces. Among spectators only two values were checked, water's binding among O on Ru and CO's barrier to burning among O on Rh (with 0.44 of a layer, against the measured 0.5), and the mean absolute error was 0.18 eV (20% of the mean size) in rev-vdW-DF2, 0.33 (37%) in r²SCAN+rVV10, 0.18 (21%) in optB88-vdW and 0.27 (30%) in RPBE. These are too few for a pass."], "members": [{"member": "none", "rev-vdW-DF2": 0.12, "r²SCAN+rVV10": 0.2, "optB88-vdW": 0.05, "RPBE": 0.9}, {"member": "PF3*, 2 in the cell, or 1.7 a nm²", "note": "Its own record lists doubts.", "rev-vdW-DF2": -0.04, "r²SCAN+rVV10": 0.04, "optB88-vdW": -0.15, "RPBE": 0.8}, {"member": "CH2CHCH2*, 6 in the cell, or 5.2 a nm²", "note": "In DFT a rough band between a minimum of the reactants and one of the products showed no saddle above both, so the top is the highest minimum on it. Its own record lists doubts. ", "rev-vdW-DF2": 0.51, "r²SCAN+rVV10": 0.55, "optB88-vdW": 0.39, "RPBE": 1.65}, {"member": "Cl*, 10 in the cell, or 8.7 a nm²", "note": "Its own record lists doubts. ", "rev-vdW-DF2": 2.31, "r²SCAN+rVV10": 2.52, "optB88-vdW": 2.23, "RPBE": 3.83}, {"member": "Ni*, 18 in the cell, or 15.6 a nm²", "note": "On the lowest proposed path DFT couldn't converge this step's saddle, so the barrier is only an estimate, which may be too high or too low.", "rev-vdW-DF2": -1.65, "r²SCAN+rVV10": -1.95, "optB88-vdW": -1.55, "RPBE": -0.49}, {"member": "Si*, 18 in the cell, or 15.6 a nm²", "rev-vdW-DF2": 0.34, "r²SCAN+rVV10": 0.42, "optB88-vdW": 0.3, "RPBE": 1.19}], "agreement": {"margin": 0.05, "all methods but RPBE": {"on_each_member's_sign": {"agree": 4, "disagree": 0, "too_close_to_tell": 2}, "on_each_pair's_order": {"agree": 15, "disagree": 0}}, "all methods": {"on_each_member's_sign": {"agree": 4, "disagree": 1, "too_close_to_tell": 1}, "on_each_pair's_order": {"agree": 15, "disagree": 0}}, "r²SCAN+rVV10 against rev-vdW-DF2": {"on_each_member's_sign": {"agree": 5, "disagree": 0, "too_close_to_tell": 1}, "on_each_pair's_order": {"agree": 15, "disagree": 0}, "mean_difference": 0.0317, "mean_absolute_difference_as_percent_of_the_mean_size": 15.9, "mean_absolute_difference_in_changes_between_members_as_percent_of_their_mean_size": 12.3}, "optB88-vdW against rev-vdW-DF2": {"on_each_member's_sign": {"agree": 4, "disagree": 0, "too_close_to_tell": 2}, "on_each_pair's_order": {"agree": 15, "disagree": 0}, "mean_difference": -0.0533, "mean_absolute_difference_as_percent_of_the_mean_size": 10.5, "mean_absolute_difference_in_changes_between_members_as_percent_of_their_mean_size": 6.1}, "RPBE against rev-vdW-DF2": {"on_each_member's_sign": {"agree": 5, "disagree": 0, "too_close_to_tell": 1}, "on_each_pair's_order": {"agree": 15, "disagree": 0}, "mean_difference": 1.05, "mean_absolute_difference_as_percent_of_the_mean_size": 126.6, "mean_absolute_difference_in_changes_between_members_as_percent_of_their_mean_size": 22.8}}}]}